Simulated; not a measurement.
{"material": "amorphous Ta₅₂Ga₂₆Ti₂₂ oxide", "nominal_atomic_percent": {"Ga": 8.31, "O": 68.05, "Ta": 16.61, "Ti": 7.03}, "how_its_cells_were_made": "The learned potential PET-MAD-S 1.6 cooled 6 melts of about 98 atoms (starting temperature 3800 to 4300 K) at 85 to 94 K/ps, with its pressure corrected to DFT's, to 45% of their starting temperature, and then to 300 K in a few ps. VASP, in r²SCAN+rVV10 without spin, then relaxed each glass's atoms and volume at 0 K. Springs kept the hot anions from pairing. So fast a quench leaves more disorder than a real glass has, and the composition may really crystallise or unmix.", "cell": "Number 6 of 6. One cell's values scatter about the glass's.", "atoms_in_the_cell": {"Ga": 8, "O": 66, "Ta": 16, "Ti": 7}, "structure": {"method": "A learned potential's quench, last relaxed in r²SCAN+rVV10 by our DFT code.", "cubic_cell_side_angstrom": 10.633, "positions_angstrom": {"Ga": [[9.52, 7.38, 4.45], [3.55, 6.91, 6.96], [2.85, 3.69, 8.1], [4.5, 2.14, 3.76], [2.68, 2.08, 0.43], [1.52, 8.51, 5.24], [6.78, 7.65, 6.64], [4.66, 0.97, 8.52]], "O": [[0.8, 2.03, 4.04], [5.99, 10.54, 9.44], [2.82, 9.45, 6.17], [3.54, 0.87, 4.7], [8.75, 6.28, 3.06], [7.66, 9.26, 7.13], [6.47, 10.38, 4.67], [4.11, 8.93, 3.81], [10.34, 6.01, 5.4], [1.34, 10.08, 4.14], [9.39, 3.65, 4.72], [9.36, 2.33, 9.68], [0.71, 7.54, 3.68], [9.05, 4.92, 7.62], [10.33, 10.01, 1.51], [8.33, 10.59, 0.11], [5.84, 7.15, 2.89], [7.79, 9.15, 2.39], [3.0, 5.83, 2.78], [9.98, 7.51, 1.11], [6.98, 2.25, 0.52], [1.5, 4.3, 5.22], [6.98, 3.16, 6.8], [7.56, 1.23, 8.03], [0.06, 8.39, 6.38], [9.9, 2.67, 7.11], [5.13, 1.48, 2.25], [2.5, 6.89, 5.42], [2.91, 3.5, 1.51], [10.15, 7.03, 8.76], [7.52, 4.29, 9.46], [8.63, 0.72, 5.58], [5.34, 9.64, 1.22], [2.37, 0.69, 1.64], [9.51, 10.2, 8.44], [2.54, 8.56, 1.69], [1.44, 6.07, 0.54], [2.08, 2.25, 6.81], [2.91, 4.9, 9.62], [7.97, 5.94, 0.53], [0.41, 4.79, 2.76], [5.99, 2.31, 4.92], [5.2, 4.52, 0.54], [3.96, 5.08, 7.08], [4.99, 8.01, 6.43], [8.0, 8.25, 9.9], [4.52, 2.74, 7.74], [0.19, 2.15, 1.41], [4.3, 6.92, 0.68], [9.26, 9.25, 4.58], [7.03, 6.61, 8.09], [3.98, 3.64, 4.69], [10.09, 5.03, 10.16], [3.03, 0.12, 8.41], [7.75, 7.18, 5.17], [6.07, 5.36, 5.36], [5.29, 0.25, 6.83], [8.71, 1.35, 2.99], [8.92, 3.91, 1.73], [4.34, 1.56, 10.35], [0.8, 0.34, 9.91], [2.37, 7.22, 8.34], [6.65, 4.42, 2.74], [1.14, 4.74, 7.82], [2.0, 2.48, 9.36], [0.61, 0.33, 6.58]], "Ta": [[6.94, 5.97, 3.74], [3.34, 5.23, 0.83], [8.45, 6.19, 9.21], [1.45, 9.9, 2.27], [1.16, 6.1, 9.21], [6.85, 1.14, 6.17], [9.97, 5.62, 1.34], [6.97, 4.11, 0.81], [10.48, 4.35, 6.26], [1.63, 5.77, 4.04], [5.17, 3.88, 6.12], [9.89, 2.82, 3.11], [10.01, 1.02, 0.19], [8.4, 3.06, 8.19], [9.64, 9.9, 6.6], [4.48, 8.25, 2.01]], "Ti": [[4.37, 9.72, 5.42], [1.79, 1.2, 5.28], [7.67, 9.93, 8.98], [8.06, 10.37, 3.76], [5.71, 0.86, 0.71], [8.77, 8.85, 0.93], [1.55, 0.97, 8.26]]}}, "density": {"method": "The volume that VASP's r²SCAN+rVV10 gave after the learned potential's quench.", "known_error": "It was 4% from the measured density (root mean square) in 45 oxide glasses and dense films.", "g_per_cm3": 6.69}, "thermal_conductivity": {"method": "Calculated by the harmonic theory of Allen and Feldman, in r²SCAN+rVV10 without spin, by our plane-wave PAW DFT code. That relaxed the cell's atoms again at its volume, to 0.003 eV/Å, and found its force constants by perturbation theory, at 500 eV and Γ. They were interpolated to 4×4×4 wavevectors, with the long-ranged forces of the Born charges. A mode's diffusivity sums its couplings to the others by the heat flux, and we gave that sum's delta function a Gaussian's standard deviation of 1.2 meV, which is four spacings of the lower half of the modes. The modes have Bose–Einstein statistics, and the structure is frozen at every temperature. Anharmonicity, the long free paths of sound waves, any electrons' heat and a film's interfaces are left out.", "known_error": "It usually reads low, and it failed its check on films. For about 55 bulk oxide glasses at room temperature, it gave a median 0.8 of the measured value, and 0.65 to 1.1 for eight in ten. About a quarter of those were measured as diffusivities, which we multiplied by our own heat capacities. For 19 oxide and nitride films the median was 0.8 too, but that range was 0.5 to 1.6, and it predicted the changes between one laboratory's films no better than assuming none. In–Zn and In–Ga–Zn oxides read 0.45 to 0.75, and no oxide of Hf or Zr could be checked. Other temperatures are nearly unchecked, and the cold values can be much lower still, as Si₃N₄'s was at 100 K.", "at_300_k_w_per_m_k": 0.747, "along_x_y_and_z_at_300_k_w_per_m_k": [0.722, 0.728, 0.791], "by_temperature_w_per_m_k": {"100 K": 0.363, "150 K": 0.507, "200 K": 0.613, "250 K": 0.691, "300 K": 0.747, "400 K": 0.82, "500 K": 0.862, "600 K": 0.888}}, "dielectric_response": {"method": "Perturbation theory in r²SCAN+rVV10 by our DFT code, on a shifted 2×2×2 mesh, with the ions' part from the harmonic modes at Γ. One soft mode can dominate that part in a cell.", "known_error": "These weren't themselves checked against measurements. In 356 oxide cells both constants were a median 2% above those of a method in VASP, whose static constant erred by about 25% against measured oxides. That one was 1.6 to 1.8 times too high for five of nine films with much La or Zr, and only 0.4 to 0.6 of the four highest measured constants, those of Nb₂O₅, SrTa₂O₆, LaLuO₃ and a bismuth borate.", "electronic_dielectric_constant": 4.44, "static_dielectric_constant": 18.8, "mean_born_charges_e": {"Ga": 3.41, "O": -2.4, "Ta": 6.02, "Ti": 4.96}}, "run_times": ["r²SCAN+rVV10 relaxation, perturbation theory with a field and Allen–Feldman sums in our DFT code (97 atoms): 492 s on 16 vCPUs (AMD EPYC)."]}